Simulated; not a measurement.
{"material": "amorphous B₀.₇La₀.₃O₁.₅ on monolayer WSe₂", "family": "amorphous insulators on monolayer channels", "design": {"channel": "WSe2", "host": "B", "guest": "La", "share": 0.3, "nitrogen": 0}, "what": "one periodic stack of amorphous B₀.₇La₀.₃O₁.₅ and monolayer WSe₂, with two interfaces", "formula": "La16W12B38H8O85Se24", "method": "A stack is periodic, with one perfect trigonal prismatic sheet of 12 formula units between the two faces of a film of the insulator. The film was melted and quenched alone by the learned potential PET-MAD, with every mass set to 25 u, and four hydrogens on each face, which extra anions balance (two H₂O in an oxide). Restraints kept it within 21 Å, the anions apart, and each hydrogen on an anion near its face. That potential, with D3's dispersion, laid the sheet on the film and set the stack's height. Then r²SCAN+rVV10 relaxed its atoms for up to about eight steps at Γ, and r²SCAN at one other k-point lined up the sheet and the film's middle by the potentials at their atoms. The insulator's edges are medians over 6 cells of the glass alone, which PET-MAD quenched and r²SCAN relaxed. They are from PBE0 with 1/ε∞ of exact exchange, in one snapshot of PET-MAD's zero-point and 300 K vibrations. The sheet is cut from the 2H crystal, as r²SCAN+rVV10 relaxes that. Its edges are the free sheet's in HSE06, each moved as spin–orbit coupling moves r²SCAN's. The code is our DFT code, but for the crystal, the spin–orbit shifts and the glass's ε∞, which are VASP's.", "check_against_measurements": {"summary": "This method failed its check, against 20 barriers for holes by photoemission on MoS₂ and WS₂ of one or more layers. A change of insulator was 1.31 eV off (root mean square), where 0.5 was allowed and predicting no change gives 1.28. The values were 1.0 eV off, and the worst, one each of TiO₂ and ZnO, 2.5 eV. Three changes of channel on silica were 0.95 eV off, against 0.57. Six conduction edges by internal photoemission were from 0.4 eV too low to 1.4 eV too high. These figures are from before hydrogen was tethered to the anions in the melt. The channel's gap, which the barrier for electrons subtracts, is unchecked, as are the density, the permittivity and the bonds.", "properties": {}}, "caveats": ["The barriers rest on the dipoles of the film's faces, which the potential and the assumed amount of hydrogen set, and the standard errors leave that out. The potential feels no long-range field, and nothing keeps a film unpolarised. So a stack's barriers are for the film's middle, between faces whose own can differ by 2 eV. An insulator that is grown on a sheet may meet it quite differently, and its screening of the sheet's gap isn't included.", "A stack has a gap if r²SCAN gives it over 0.3 eV at its one k-point. The others are averaged in, and the mean is unsound if they are the majority.", "By our own rule, a cell is partly crystallised if its cations' strongest Bragg peak is over half a perfect crystal's. Glassy ones have 0.15 to 0.4 of it, and some lie between.", "The hybrid's gaps of these glasses can miss those of real films by about 2 eV either way. Silica's is 9.9 eV against a measured 8.9 (Afanas'ev and Stesmans, 2000).", "The quick quench leaves defects in some films, such as molecules of water, or silicon with under four anions."], "this_stack": {"electron_barrier_ev": 2.635, "hole_barrier_ev": 3.197, "r2scan_gap_at_one_k_point_ev": 2.269}, "mean_of_all_stacks": {"electron_barrier_ev": 2.69, "hole_barrier_ev": 3.142, "percent_with_a_gap": 100.0}, "partly_crystallised": false, "strongest_bragg_peak_of_the_cations": 0.134, "closest_pair_across_without_hydrogen": {"atoms": "Se–O", "angstrom": 3.05}, "hydrogens_on_no_anion": 0, "oxygens_with_two_or_more_hydrogens": 0, "quench_ps": 15.6, "structure_from_learned_potential": {"lattice_angstrom": [[11.424, 0.0, 0.0], [-5.712, 9.894, 0.0], [0.0, 0.0, 27.531]], "sites_fractional": [["W", 0.1727, 0.6765, 0.0558], ["Se", 0.8378, 0.3422, 0.9959], ["Se", 0.8393, 0.3431, 0.116], ["W", 0.3392, 0.01, 0.0561], ["Se", 0.0061, 0.678, 0.9964], ["Se", 0.0062, 0.6763, 0.1164], ["W", 0.1723, 0.1762, 0.0557], ["Se", 0.8398, 0.8426, 0.9952], ["Se", 0.838, 0.8427, 0.1163], ["W", 0.3397, 0.5092, 0.0556], ["Se", 0.0062, 0.176, 0.995], ["Se", 0.0057, 0.1767, 0.1159], ["W", 0.5065, 0.8428, 0.0554], ["Se", 0.173, 0.5098, 0.9956], ["Se", 0.1723, 0.5091, 0.1159], ["W", 0.5055, 0.3428, 0.0557], ["Se", 0.1723, 0.0091, 0.9956], ["Se", 0.1727, 0.0102, 0.1165], ["W", 0.6723, 0.676, 0.0555], ["Se", 0.339, 0.3424, 0.9951], ["Se", 0.3389, 0.3428, 0.1161], ["W", 0.8396, 0.0095, 0.0556], ["Se", 0.5057, 0.6759, 0.9949], ["Se", 0.5057, 0.6763, 0.1159], ["W", 0.6713, 0.1756, 0.0559], ["Se", 0.3396, 0.8439, 0.9959], ["Se", 0.34, 0.8422, 0.1155], ["W", 0.8387, 0.5101, 0.0559], ["Se", 0.5051, 0.1756, 0.9953], ["Se", 0.5054, 0.1763, 0.1164], ["W", 0.0055, 0.8437, 0.0564], ["Se", 0.6727, 0.5091, 0.9949], ["Se", 0.672, 0.5096, 0.1162], ["W", 0.0057, 0.3423, 0.0554], ["Se", 0.6731, 0.0101, 0.9953], ["Se", 0.6724, 0.0091, 0.116], ["B", 0.3861, 0.4782, 0.3539], ["B", 0.6025, 0.5004, 0.8378], ["La", 0.4955, 0.1695, 0.608], ["O", 0.2492, 0.4461, 0.3462], ["O", 0.2183, 0.1875, 0.4145], ["La", 0.0236, 0.4022, 0.7586], ["La", 0.4969, 0.2003, 0.7671], ["O", 0.9263, 0.0449, 0.7059], ["O", 0.385, 0.5, 0.6983], ["B", 0.7414, 0.0418, 0.2857], ["B", 0.824, 0.4954, 0.4322], ["O", 0.8257, 0.4621, 0.6659], ["O", 0.4467, 0.582, 0.3918], ["O", 0.719, 0.5664, 0.7101], ["B", 0.9046, 0.0759, 0.5215], ["La", 0.6285, 0.6187, 0.4463], ["O", 0.2685, 0.1275, 0.7478], ["O", 0.4766, 0.3487, 0.5369], ["O", 0.8748, 0.1259, 0.2953], ["O", 0.4647, 0.8674, 0.2337], ["O", 0.804, 0.0341, 0.4107], ["O", 0.8271, 0.0896, 0.556], ["O", 0.1103, 0.8517, 0.4364], ["O", 0.0188, 0.1834, 0.4982], ["B", 0.1796, 0.1625, 0.7672], ["B", 0.5249, 0.9285, 0.7298], ["La", 0.6235, 0.4144, 0.3255], ["O", 0.2612, 0.1101, 0.6319], ["La", 0.8901, 0.6726, 0.7758], ["O", 0.735, 0.5574, 0.8474], ["B", 0.7728, 0.5506, 0.6684], ["O", 0.204, 0.288, 0.778], ["O", 0.9917, 0.7699, 0.5495], ["O", 0.6268, 0.2501, 0.6866], ["B", 0.0772, 0.6302, 0.8858], ["O", 0.1317, 0.3627, 0.5529], ["La", 0.0049, 0.0198, 0.4322], ["O", 0.6339, 0.1135, 0.5678], ["B", 0.2401, 0.4852, 0.5785], ["B", 0.6769, 0.861, 0.767], ["O", 0.7256, 0.5009, 0.4046], ["O", 0.3795, 0.0366, 0.8324], ["O", 0.1132, 0.2599, 0.2945], ["B", 0.1647, 0.0651, 0.5963], ["O", 0.1457, 0.3971, 0.6889], ["O", 0.008, 0.0905, 0.2356], ["O", 0.5948, 0.7265, 0.763], ["B", 0.4966, 0.0758, 0.8566], ["B", 0.4856, 0.6459, 0.5513], ["O", 0.4023, 0.3631, 0.3695], ["O", 0.0471, 0.0554, 0.7793], ["O", 0.9311, 0.2834, 0.8311], ["O", 0.8102, 0.3783, 0.4491], ["O", 0.2044, 0.8348, 0.5108], ["B", 0.1995, 0.6603, 0.6225], ["O", 0.5372, 0.7094, 0.2498], ["O", 0.5698, 0.7047, 0.5122], ["O", 0.9469, 0.6146, 0.4432], ["B", 0.435, 0.8814, 0.4227], ["B", 0.3828, 0.3266, 0.5021], ["B", 0.1387, 0.2762, 0.5223], ["O", 0.3059, 0.9318, 0.2166], ["O", 0.2806, 0.4345, 0.6201], ["O", 0.1145, 0.7064, 0.6328], ["B", 0.1313, 0.363, 0.3256], ["O", 0.155, 0.5469, 0.5939], ["O", 0.2193, 0.7024, 0.8945], ["La", 0.2656, 0.7974, 0.8091], ["O", 0.6988, 0.5506, 0.5209], ["O", 0.2333, 0.5829, 0.7887], ["O", 0.7196, 0.4811, 0.2537], ["O", 0.3461, 0.9171, 0.4415], ["O", 0.9744, 0.4585, 0.2642], ["La", 0.38, 0.5071, 0.7852], ["O", 0.9536, 0.8539, 0.6947], ["O", 0.7841, 0.6221, 0.6274], ["B", 0.8939, 0.9232, 0.6785], ["O", 0.4299, 0.9597, 0.7427], ["O", 0.3923, 0.7589, 0.4041], ["O", 0.5246, 0.5479, 0.8633], ["La", 0.1835, 0.9108, 0.6868], ["O", 0.0402, 0.6816, 0.848], ["B", 0.7658, 0.3242, 0.683], ["B", 0.9312, 0.0095, 0.7546], ["O", 0.8789, 0.7802, 0.4309], ["O", 0.4592, 0.0486, 0.2788], ["La", 0.5992, 0.6737, 0.6747], ["O", 0.6244, 0.8058, 0.4012], ["O", 0.5183, 0.8653, 0.6857], ["O", 0.3483, 0.5674, 0.5463], ["O", 0.5299, 0.4059, 0.8036], ["B", 0.6201, 0.4318, 0.5439], ["O", 0.1878, 0.9933, 0.5585], ["La", 0.7727, 0.2263, 0.392], ["O", 0.6693, 0.3816, 0.5771], ["B", 0.4794, 0.7189, 0.3807], ["La", 0.9148, 0.5338, 0.5798], ["O", 0.6567, 0.0615, 0.3158], ["O", 0.5638, 0.1854, 0.3479], ["O", 0.5016, 0.9819, 0.8877], ["O", 0.6975, 0.9433, 0.2515], ["O", 0.8601, 0.2972, 0.5853], ["O", 0.7973, 0.8851, 0.6442], ["O", 0.607, 0.1979, 0.8458], ["O", 0.8545, 0.2809, 0.6924], ["O", 0.6299, 0.9506, 0.7608], ["O", 0.5755, 0.9796, 0.4221], ["B", 0.6708, 0.9379, 0.412], ["O", 0.4225, 0.3591, 0.4542], ["B", 0.9734, 0.7434, 0.4369], ["B", 0.4971, 0.6585, 0.2963], ["O", 0.4714, 0.5311, 0.3087], ["O", 0.0198, 0.3767, 0.3381], ["B", 0.4126, 0.847, 0.6542], ["O", 0.1122, 0.7703, 0.752], ["O", 0.0546, 0.0792, 0.5964], ["O", 0.8752, 0.9539, 0.504], ["O", 0.5522, 0.6675, 0.5952], ["O", 0.9987, 0.517, 0.9105], ["La", 0.9961, 0.2336, 0.6329], ["O", 0.8139, 0.912, 0.777], ["B", 0.94, 0.4131, 0.3105], ["La", 0.8144, 0.3971, 0.8612], ["O", 0.8675, 0.4629, 0.7815], ["O", 0.2499, 0.2651, 0.5135], ["B", 0.5558, 0.0973, 0.3142], ["B", 0.998, 0.1589, 0.2744], ["B", 0.2216, 0.8625, 0.4626], ["La", 0.7871, 0.7839, 0.5656], ["O", 0.4872, 0.7426, 0.3287], ["B", 0.7673, 0.1727, 0.5679], ["B", 0.3395, 0.2963, 0.4123], ["O", 0.3305, 0.7148, 0.6408], ["B", 0.2723, 0.4474, 0.6695], ["B", 0.1214, 0.8633, 0.5409], ["O", 0.3898, 0.9468, 0.6423], ["B", 0.5636, 0.8401, 0.2459], ["O", 0.8255, 0.3931, 0.3324], ["B", 0.4132, 0.9501, 0.2438], ["H", 0.7, 0.516, 0.2249], ["H", 0.9053, 0.4762, 0.2513], ["H", 0.9214, 0.0197, 0.2244], ["H", 0.2754, 0.9935, 0.2255], ["H", 0.9675, 0.2344, 0.8475], ["H", 0.2449, 0.6578, 0.9185], ["H", 0.5879, 0.0145, 0.9032], ["H", 0.5805, 0.6179, 0.886]]}, "structure_after_r2scan": {"lattice_angstrom": [[11.424, 0.0, 0.0], [-5.712, 9.894, 0.0], [0.0, 0.0, 27.531]], "sites_fractional": [["W", 0.1685, 0.6633, 0.0573], ["Se", 0.8333, 0.3287, 0.997], ["Se", 0.8357, 0.3302, 0.1183], ["W", 0.3352, 0.9968, 0.0579], ["Se", 0.0016, 0.6647, 0.9972], ["Se", 0.0024, 0.6632, 0.1184], ["W", 0.1686, 0.1635, 0.0575], ["Se", 0.8359, 0.8303, 0.997], ["Se", 0.8349, 0.8303, 0.1184], ["W", 0.3352, 0.4966, 0.0574], ["Se", 0.002, 0.1633, 0.9966], ["Se", 0.002, 0.1642, 0.118], ["W", 0.5021, 0.8296, 0.0575], ["Se", 0.1689, 0.4966, 0.9965], ["Se", 0.1682, 0.4965, 0.118], ["W", 0.5018, 0.3299, 0.0576], ["Se", 0.1685, 0.9964, 0.9971], ["Se", 0.1689, 0.9973, 0.1186], ["W", 0.6687, 0.6637, 0.0575], ["Se", 0.3354, 0.3298, 0.9968], ["Se", 0.3351, 0.3302, 0.1182], ["W", 0.8356, 0.997, 0.0575], ["Se", 0.5021, 0.6631, 0.9966], ["Se", 0.5015, 0.6629, 0.1182], ["W", 0.668, 0.1632, 0.0579], ["Se", 0.3363, 0.8312, 0.9972], ["Se", 0.3352, 0.829, 0.118], ["W", 0.8357, 0.4968, 0.0574], ["Se", 0.5017, 0.1632, 0.997], ["Se", 0.5016, 0.1634, 0.1186], ["W", 0.0022, 0.8305, 0.0581], ["Se", 0.6687, 0.4965, 0.9968], ["Se", 0.6689, 0.497, 0.1181], ["W", 0.0015, 0.3301, 0.0571], ["Se", 0.6687, 0.9971, 0.997], ["Se", 0.6685, 0.9961, 0.1183], ["B", 0.4237, 0.5179, 0.3512], ["B", 0.6025, 0.495, 0.8398], ["La", 0.4836, 0.1596, 0.6092], ["O", 0.2912, 0.4893, 0.3398], ["O", 0.2336, 0.2204, 0.4053], ["La", 0.0272, 0.47, 0.7444], ["La", 0.4732, 0.2049, 0.7648], ["O", 0.9051, 0.0227, 0.7111], ["O", 0.3554, 0.4671, 0.7119], ["B", 0.772, 0.0795, 0.2936], ["B", 0.8505, 0.5268, 0.4394], ["O", 0.812, 0.4531, 0.6616], ["O", 0.48, 0.6197, 0.3901], ["O", 0.6843, 0.5524, 0.6941], ["B", 0.8913, 0.0641, 0.5239], ["La", 0.6524, 0.6472, 0.4459], ["O", 0.236, 0.0723, 0.7376], ["O", 0.462, 0.3571, 0.5356], ["O", 0.9055, 0.1577, 0.3048], ["O", 0.498, 0.9012, 0.2336], ["O", 0.8225, 0.0775, 0.4183], ["O", 0.8004, 0.0604, 0.5572], ["O", 0.1288, 0.887, 0.4305], ["O", 0.0082, 0.1839, 0.5086], ["B", 0.1812, 0.1322, 0.766], ["B", 0.5245, 0.9197, 0.7385], ["La", 0.651, 0.4387, 0.3257], ["O", 0.2409, 0.0767, 0.6177], ["La", 0.8311, 0.6419, 0.7689], ["O", 0.7329, 0.545, 0.8515], ["B", 0.7612, 0.5439, 0.6585], ["O", 0.2551, 0.259, 0.7832], ["O", 0.9854, 0.7561, 0.5434], ["O", 0.61, 0.2457, 0.6847], ["B", 0.0518, 0.6043, 0.8801], ["O", 0.1445, 0.3334, 0.5711], ["La", 0.0289, 0.0561, 0.4346], ["O", 0.6155, 0.1, 0.5667], ["B", 0.2515, 0.4766, 0.5849], ["B", 0.6772, 0.8394, 0.7708], ["O", 0.7421, 0.5032, 0.4103], ["O", 0.3483, 0.0461, 0.8301], ["O", 0.1426, 0.2936, 0.2943], ["B", 0.133, 0.0365, 0.5877], ["O", 0.1253, 0.3667, 0.6849], ["O", 0.0233, 0.1067, 0.2433], ["O", 0.6035, 0.705, 0.7637], ["B", 0.4667, 0.0676, 0.8492], ["B", 0.4839, 0.6352, 0.5484], ["O", 0.4344, 0.3997, 0.3676], ["O", 0.0452, 0.0561, 0.7815], ["O", 0.9724, 0.3272, 0.8123], ["O", 0.8493, 0.4257, 0.4662], ["O", 0.2027, 0.8425, 0.5045], ["B", 0.1973, 0.6493, 0.6208], ["O", 0.5827, 0.7531, 0.2496], ["O", 0.5586, 0.6968, 0.508], ["O", 0.969, 0.6526, 0.44], ["B", 0.4525, 0.9093, 0.422], ["B", 0.3773, 0.342, 0.4985], ["B", 0.1355, 0.2686, 0.5296], ["O", 0.3294, 0.9542, 0.221], ["O", 0.3162, 0.4665, 0.6299], ["O", 0.1046, 0.6875, 0.6273], ["B", 0.1671, 0.4016, 0.3242], ["O", 0.166, 0.539, 0.5926], ["O", 0.1857, 0.7072, 0.8916], ["La", 0.241, 0.7994, 0.806], ["O", 0.6929, 0.5496, 0.52], ["O", 0.2471, 0.6052, 0.783], ["O", 0.7188, 0.4504, 0.2509], ["O", 0.3596, 0.9407, 0.4395], ["O", 0.9702, 0.4457, 0.2655], ["La", 0.3594, 0.4886, 0.7958], ["O", 0.9178, 0.8251, 0.7012], ["O", 0.8061, 0.625, 0.6186], ["B", 0.8606, 0.8973, 0.6853], ["O", 0.4422, 0.9629, 0.7543], ["O", 0.4171, 0.792, 0.4003], ["O", 0.5137, 0.5182, 0.8695], ["La", 0.1395, 0.8773, 0.6791], ["O", 0.012, 0.6261, 0.8354], ["B", 0.749, 0.3183, 0.6808], ["B", 0.9248, 0.9964, 0.7598], ["O", 0.8986, 0.8141, 0.42], ["O", 0.4862, 0.0727, 0.2826], ["La", 0.5426, 0.6504, 0.6729], ["O", 0.6518, 0.8456, 0.4026], ["O", 0.5037, 0.8548, 0.693], ["O", 0.3481, 0.5419, 0.5468], ["O", 0.5471, 0.4306, 0.7971], ["B", 0.6065, 0.4309, 0.542], ["O", 0.1457, 0.9933, 0.5404], ["La", 0.7719, 0.2608, 0.4059], ["O", 0.6504, 0.3708, 0.5737], ["B", 0.5116, 0.7571, 0.3795], ["La", 0.8993, 0.5172, 0.5688], ["O", 0.6864, 0.0983, 0.3237], ["O", 0.5785, 0.2116, 0.3519], ["O", 0.4636, 0.9568, 0.8728], ["O", 0.7302, 0.9891, 0.2565], ["O", 0.8477, 0.2776, 0.5817], ["O", 0.7642, 0.862, 0.6515], ["O", 0.5845, 0.1853, 0.8397], ["O", 0.8369, 0.2727, 0.6889], ["O", 0.6299, 0.9283, 0.7658], ["O", 0.5912, 0.0098, 0.4259], ["B", 0.692, 0.9748, 0.4159], ["O", 0.4283, 0.3823, 0.4522], ["B", 0.9924, 0.7787, 0.4292], ["B", 0.5412, 0.6996, 0.2954], ["O", 0.5193, 0.5736, 0.3083], ["O", 0.0616, 0.4192, 0.3396], ["B", 0.3989, 0.8413, 0.6623], ["O", 0.0749, 0.7193, 0.7424], ["O", 0.0128, 0.0234, 0.6022], ["O", 0.872, 0.9505, 0.5022], ["O", 0.5568, 0.6694, 0.5912], ["O", 0.9788, 0.4959, 0.9077], ["La", 0.9544, 0.1958, 0.6393], ["O", 0.8142, 0.8964, 0.7845], ["B", 0.9598, 0.4251, 0.3146], ["La", 0.8096, 0.3782, 0.8506], ["O", 0.8205, 0.4399, 0.7697], ["O", 0.2385, 0.2726, 0.5032], ["B", 0.5796, 0.1248, 0.319], ["B", 0.0233, 0.1866, 0.28], ["B", 0.2326, 0.8852, 0.4578], ["La", 0.7926, 0.7921, 0.5703], ["O", 0.526, 0.7817, 0.3275], ["B", 0.7487, 0.1531, 0.5669], ["B", 0.3566, 0.3273, 0.4078], ["O", 0.3235, 0.7105, 0.6451], ["B", 0.2607, 0.4286, 0.6759], ["B", 0.106, 0.8591, 0.5304], ["O", 0.3741, 0.9407, 0.6519], ["B", 0.601, 0.8819, 0.2474], ["O", 0.8513, 0.4096, 0.3408], ["B", 0.4413, 0.9774, 0.2463], ["H", 0.7115, 0.4721, 0.2177], ["H", 0.8925, 0.4506, 0.2533], ["H", 0.9331, 0.0362, 0.2353], ["H", 0.2948, 0.0115, 0.2313], ["H", 0.0059, 0.2722, 0.8261], ["H", 0.2217, 0.6931, 0.9212], ["H", 0.5521, 0.9731, 0.8814], ["H", 0.5577, 0.5691, 0.8984]]}, "definitions": "The barrier for holes is the channel's valence edge less the insulator's, and that for electrons is the insulator's conduction edge less the channel's. By our own rule, the glass's valence edge passes over one filled level for every 20 anions, which in oxides usually puts it 0.2 to 0.7 eV under the highest, and with nitrogen can put it further. Its conduction edge passes over up to as many empty levels that are spread over fewer than ten atoms.", "run_times": ["r²SCAN and HSE06 on the channel in our DFT code, 2 runs (3 to 12 atoms): 24 to 45 s each on 16 vCPUs (AMD EPYC, Intel Xeon).", "melt, quench and vibrations of the glass with PET-MAD, 6 runs (115 atoms): 2,564 to 2,788 s each on 4 vCPUs (AMD EPYC).", "r²SCAN relaxation of the glass in our DFT code, 6 runs (115 atoms): 233 to 749 s each on 16 vCPUs (AMD EPYC).", "levels of the glass in our DFT code, once with HSE06 and twice with dielectric-dependent PBE0, 6 runs (115 atoms): 263 to 948 s each on 16 vCPUs (AMD EPYC, Intel Xeon).", "melt and quench of the film with PET-MAD, 16 runs (147 atoms): 2,411 to 3,089 s each on 4 vCPUs (AMD EPYC).", "relaxation of the sheet on the film with PET-MAD and D3, 16 runs (183 atoms): 415 to 739 s each on 4 vCPUs (AMD EPYC).", "r²SCAN+rVV10 relaxation of the stack in our DFT code, 16 runs (183 atoms): 76 to 324 s each on 16 vCPUs (AMD EPYC, Intel Xeon)."]}